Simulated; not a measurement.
{"formula": "ZnWO4", "space_group": "P2/c", "property": "the electronic and static permittivities, Born charges and optical vibrations at Γ", "method": {"name": "the dielectric response, starting from the crystal as relaxed in HSE06+D3", "program": "our DFT code", "run_in": "HSE06+D3", "as_run": ["Our DFT code calculated the response to a field and the vibrations at Γ by perturbation theory in HSE06+D3, for the relaxed crystal. The force constants come from a coarser k-mesh than usual, and are corrected by the change that r²SCAN shows between the two."], "by_quantity": ["birefringence: HSE06+D3, of the electrons alone, at long wavelengths; in size", "refractive index: HSE06+D3, of the electrons alone, at long wavelengths"], "in_general": "Perturbation theory gives the electronic permittivity and, except in most magnets, the Born charges. Where it can't take the ground state's functional, another stands in. Harmonic vibrations give the ions' part. Against measurements, r²SCAN's electronic permittivity was typically 5% off (HSE06's 2%), at worst 31% high or 66% low, and the top frequency 3%. Across 120 crystals, r²SCAN's static permittivity was typically 4% off below 20, and 21% above. Our DFT code gives the electrons' response and force constants. A repeat uses VASP. Our own scripts take slopes where runs give only forces or Berry phases, impose symmetry and sum rules, find the modes, and apply Gonze and Lee's formulas."}, "notes": ["Our DFT code calculated the response to a field and the vibrations at Γ by perturbation theory in HSE06+D3, for the relaxed crystal. The force constants come from a coarser k-mesh than usual, and are corrected by the change that r²SCAN shows between the two."], "values": {"electronic_permittivity": 4.49, "static_permittivity": 17.0, "refractive_index": 2.119, "birefringence": 0.133, "lowest_optical_vibration_at_Γ_in_cm⁻¹": 91, "highest_vibration_at_Γ_without_the_longitudinal_shift_in_cm⁻¹": 940, "highest_vibration_at_Γ_with_the_longitudinal_shift_in_cm⁻¹": 940}, "structure": {"cell": {"a": 4.659, "b": 5.688, "c": 4.887, "beta": 90.58}, "sites": [["Zn", "2e", 0, 0.1807, 0.25], ["W", "2f", 0.5, 0.6827, 0.25], ["O", "4g", 0.2449, 0.1242, 0.598], ["O", "4g", 0.2839, 0.3951, 0.0633]], "relaxed_in": "HSE06+D3", "starting_structure": "a measured one from the Crystallography Open Database"}, "notes_on_the_results": {"notes": ["Electronic permittivity ε∞, with the ions held: 4.28 along b, and from 4.34 to 4.85 in the plane of a and c, with a mean of 4.49. Well below the gap and above the vibrations, the mean gives a refractive index of 2.119, and the birefringence is 0.133.", "Born charges in e, as means over directions: Zn +2.90 (principal values +2.64, +2.66 and +3.39), W +6.22 (principal values +5.24, +5.91 and +7.52), O1 −2.20 (principal values −4.17, −1.41 and −1.02), O2 −2.36 (principal values −3.81, −2.23 and −1.03).", "Static permittivity, with the ions free and the cell held: 13.6 along b, and from 16.9 to 20.5 in the plane of a and c, with a mean of 17.0. Of the 12.5 that the ions add to the mean, 2.41 comes from the vibration at 246 cm⁻¹ (kinetic energy 83% O and 16% W), 2.02 from that at 143 cm⁻¹ (51% Zn, 38% O and 11% W) and 1.76 from that at 265 cm⁻¹ (86% O and 11% Zn). The polar vibrations' mean frequency, weighted by what each adds and taken over inverse squares, is 214 cm⁻¹.", "Optical vibrations at Γ, without the longitudinal shift, run from 91 to 940 cm⁻¹, and number 33. The lowest one's kinetic energy is 77% W and 17% Zn, and the highest one's 97% O. With the field that a long polar wave brings, the polar vibrations reach 938 cm⁻¹ at most, so the highest frequency is still the 940 of one that isn't polar."]}, "run_times": {"this_calculation": ["Our DFT code, HSE06+D3 DFPT Γ-point phonons with their ground state (12 atoms, 36 k-points): 15 min on 16 vCPUs (Intel Xeon).", "Our DFT code, r²SCAN DFPT Γ-point phonons with their ground state, 2 runs (12 atoms): 75 s (36 k-points) and 91 s (72 k-points) on 16 vCPUs.", "Our DFT code, HSE06 single point (12 atoms, 24 k-points): 15 s on 16 vCPUs (Intel Xeon).", "Our DFT code, HSE06 DFPT permittivity and Born charges with their ground state (12 atoms, 24 k-points, 32-point k-mesh for the field's response in a reduced basis, 3×3×3 k-mesh for the exact exchange in that response): 17 min on 16 vCPUs (AMD EPYC).", "Together these used 9.2 vCPU-hours."]}}